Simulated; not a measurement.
{"formula": "Mg2ZnN2", "space_group": "I4/mmm", "property": "point defect", "of": {"defect": "interstitial Mg"}, "method": {"name": "HSE06 supercell at one k-point, with the atoms held where r²SCAN left them after a search in PBEsol, and corrected for its size", "program": "VASP 6.6.1, with our DFT code for the band gap and the permittivities, and pydefect 0.10.1 for the correction"}, "notes": ["Charges from +2 to 0 were calculated, in a supercell of 65 atoms whose images lie 10.0 Å apart. There, at one mean-value k-point, away from Γ, VASP relaxed six defect structures with PBEsol, and then, with r²SCAN, the best at each charge that the defect held. A relaxation stops, often at its first step in the second functional, once it is predicted to gain under 4 meV more in the first or 8 meV in the second, and that gain is counted. One that runs out of steps may have up to 50 meV left. The size correction (after Kumagai and Oba) uses a static permittivity of 11.7 to 12.7 by axis.", "Only its likeliest places were calculated, so a lower one may have been missed. Only the nearest neighbours are listed, so longer bonds may be left out.", "A shallow level's depth isn't the hybrid's own, since the model takes its mass and permittivity from the study in r²SCAN."], "caution": "Some of these results are doubtful; see the notes after them.", "structure": {"cell": {"a": 3.128, "c": 12.132}, "sites": [["Mg", "4e", 0, 0, 0.3277], ["Zn", "2a", 0, 0, 0], ["N", "4e", 0, 0, 0.1504]], "relaxed_in": "r²SCAN", "starting_structure": "a calculated one, made by putting other elements into a structure from the Materials Project or the Crystallography Open Database and relaxing it with the learned potential PET-OMat"}, "values": {"host_band_gap_eV": 1.33, "stable_charges": [2, 1, 0], "further_charges_may_be_stable": true, "transition_levels": [{"charges": "+2/+1", "above_valence_band_eV": 1.18, "below_conduction_band_eV": 0.15, "kind": "shallow donor"}, {"charges": "+1/0", "above_valence_band_eV": 1.29, "below_conduction_band_eV": 0.04, "kind": "shallow donor"}]}, "ground_state": {"method": "r²SCAN", "program": "our DFT code", "energy_above_hull_meV_per_atom": 62, "magnetic_order": "none"}, "notes_on_the_results": {"notes": ["VASP then ran HSE06 on two of the defect's structures and on the perfect cell, with the atoms held. Those are the states that were stable in r²SCAN or might become so, and the hybrid hasn't tested any other charge. The valence-band top is the perfect cell's highest level, moved by r²SCAN's step from its k-point to the true top, and the gap of 1.3 eV is HSE06's by our DFT code.", "As the Fermi level rises through the gap, the defect's charge goes from +2 to +1, then 0. (+2/+1) is shallow: no deeper state of its electron was found, and a hydrogen-like model with a calculated band mass of 0.42 free-electron masses binds it by roughly 0.15 eV. (+1/0) is shallow: no deeper state of its electron was found, and a hydrogen-like model with a calculated band mass of 0.42 free-electron masses binds it by roughly 0.038 eV. No negative state was found to be stable in the gap.", "Counting from the valence-band top, the study from r²SCAN's energies, in the same gap, has (+2/+1) shallow, about 0.15 eV from the conduction-band bottom by a hydrogen-like model; (+1/0) shallow, about 0.038 eV from the conduction-band bottom by a hydrogen-like model.", "At a charge of +2, it has 4 N at 2.22 Å and 2 Zn at 2.39 Å, and 2 Zn atoms have moved 0.8 Å away from it.", "In HSE06 some of the charge is in a band at a charge of +1, so that state is left out.", "No run was made at a negative charge, since the search stops where PBEsol shows no level of the defect's own for more electrons, so such a state isn't ruled out.", "These further numbers aren't settled. A state at a charge of +1 isn't counted, since some of the charge is in a band. If it is counted, then by HSE06's own states, at +2 and +1, (+2/+1) lies 0.43 eV below the conduction-band bottom. The energy of so spread an electron depends on the cell. At its one k-point, the perfect crystal's lowest empty level lies 0.26 eV above the conduction-band bottom, and the electron gains up to 0.17 eV by exchange with itself.", "The remaining notes are on the crystal's structure and ground state.", "The crystal lies 62 meV per atom above another structure of this formula, one from our own calculations in space group I4/mmm too but with its atoms arranged differently.", "At its size, the gap in r²SCAN is typically 20 to 40% too narrow, by our tests, and can be under half the real one."], "on_the_method": {"known_error": "This sort of defect wasn't checked systematically, but donors' levels deeper than 0.1 eV were 0.3 eV from measured ones on average, and anion vacancies' 0.5 eV."}}, "run_times": {"this_property": ["Our DFT code, r²SCAN single point (5 atoms, 144 k-points): 3 s on 4 vCPUs (Intel Xeon Platinum 8488C).", "Our DFT code, HSE06 single point with band energies (5 atoms, 243 k-points, bands at 2 k-points): 17 s on 16 vCPUs (Intel Xeon).", "Our DFT code, r²SCAN single point with band energies (5 atoms, 486 k-points, bands at 4 k-points): 3 s on 4 vCPUs (Intel Xeon 6975P-C).", "Our DFT code, r²SCAN DFPT Γ-point phonons, permittivity and Born charges with their ground state (5 atoms, 400 k-points, further k-points of its own for the field's response): 14 s on 16 vCPUs (AMD EPYC).", "pydefect, finite-size charge corrections, 7 runs: 1 to 3 s each on 4 vCPUs, summing to 16 s.", "Its runs, timed or not, include those on the perfect crystal, and the semilocal search for the defect's structures."]}}